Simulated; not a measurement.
{"series": "Loss of SH from MH(SH) as a radical, in the gas", "what_changes": "the central atom, M", "about": "These values are gathered from the members' own records, and the series may have further members that aren't given here. A pair of members is compared in the methods that have both. The methods disagree on it if two put it in opposite orders, each by more than any stated margin, and it's otherwise too close to tell if one is within that margin. Signs are counted likewise. A percentage is null where the mean size is within the margin. Agreement between methods doesn't show that they're right.", "quantities": [{"quantity": "the reaction's enthalpy at 298 K, in kJ/mol", "methods_and_checks": ["Single points, in Gaussian bases, on PBE0-D3(BJ) structures, with shared vibrational and spin–orbit terms. CCSD(T) is in a triple-zeta basis, with MP2's correction to quadruple zeta. A member may never have been made. The check that follows covers only the members that are marked as within it. On 36 measured main-group bond enthalpies (nearly all to H, halogens or alkyls, and none of them to Ga or In), ωB97M-V is off by a mean of 10 kJ/mol (3.1%), and passes the marks that were set beforehand."], "members": [{"member": "ZnH(SH)", "ωB97M-V": 362.8, "PBE0-D3(BJ)": 354.7, "r²SCAN-D4": 355.1, "ωB97M(2)": 364.3, "CCSD(T)": 367.3}, {"member": "SeH(SH)", "ωB97M-V": 231.5, "PBE0-D3(BJ)": 239.3, "r²SCAN-D4": 233.0, "ωB97M(2)": 235.9, "CCSD(T)": 228.1}, {"member": "TeH(SH)", "note": "TeH has a degenerate ground state, whose spin–orbit lowering (about 22 kJ/mol to first order) is treated only roughly, and may be missed in part or wholly. Every method shares that error.", "ωB97M-V": 208.1, "PBE0-D3(BJ)": 216.2, "r²SCAN-D4": 208.9, "ωB97M(2)": 212.8, "CCSD(T)": 206.4}], "agreement": {"margin": 4.0, "all methods": {"on_each_member's_sign": {"agree": 3, "disagree": 0}, "on_each_pair's_order": {"agree": 3, "disagree": 0}}, "PBE0-D3(BJ) against ωB97M-V": {"on_each_member's_sign": {"agree": 3, "disagree": 0}, "on_each_pair's_order": {"agree": 3, "disagree": 0}, "mean_difference": 2.6, "mean_absolute_difference_as_percent_of_the_mean_size": 3.0, "mean_absolute_difference_in_changes_between_members_as_percent_of_their_mean_size": 10.5}, "r²SCAN-D4 against ωB97M-V": {"on_each_member's_sign": {"agree": 3, "disagree": 0}, "on_each_pair's_order": {"agree": 3, "disagree": 0}, "mean_difference": -1.8, "mean_absolute_difference_as_percent_of_the_mean_size": 1.2, "mean_absolute_difference_in_changes_between_members_as_percent_of_their_mean_size": 5.9}, "ωB97M(2) against ωB97M-V": {"on_each_member's_sign": {"agree": 3, "disagree": 0}, "on_each_pair's_order": {"agree": 3, "disagree": 0}, "mean_difference": 3.53, "mean_absolute_difference_as_percent_of_the_mean_size": 1.3, "mean_absolute_difference_in_changes_between_members_as_percent_of_their_mean_size": 2.1}, "CCSD(T) against ωB97M-V": {"on_each_member's_sign": {"agree": 3, "disagree": 0}, "on_each_pair's_order": {"agree": 3, "disagree": 0}, "mean_difference": -0.2, "mean_absolute_difference_as_percent_of_the_mean_size": 1.2, "mean_absolute_difference_in_changes_between_members_as_percent_of_their_mean_size": 5.1}}}, {"quantity": "the length of the bond that breaks, in Å", "methods_and_checks": ["Relaxed in PBE0-D3(BJ), in the DFT code. On 33 measured gas-phase bond lengths, PBE0-D3(BJ) is off by a mean of 0.009 Å (0.5%), and passes the marks that were set beforehand."], "members": [{"member": "ZnH(SH)", "PBE0-D3(BJ)": 2.155}, {"member": "SeH(SH)", "PBE0-D3(BJ)": 2.19}, {"member": "TeH(SH)", "PBE0-D3(BJ)": 2.378}]}]}